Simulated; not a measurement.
{"formula": "LiAl3", "space_group": "Pm-3m", "property": "relaxed structure and ground state", "method": {"name": "PBEsol", "program": "dft", "in_general": "The crystal is relaxed with density functional theory in a plane-wave PAW code, using PBEsol, a GGA functional, with spin. DFT starts from a learned potential's guess (PET-MAD or PET-OMat) where that lies near the starting structure, and from the starting structure too where the guess goes far. A few collinear magnetic orders are tried wherever a moment survives, and the relaxation keeps the starting symmetry unless such an order lowers it. All this is at 0 K, for perfectly ordered crystals, without zero-point energy, spin–orbit coupling, a Hubbard U or long-range dispersion forces."}, "structure": {"cell": {"a": 4.001}, "sites": [["Li", "1a", 0, 0, 0], ["Al", "3c", 0, 0.5, 0.5]], "relaxed_in": "PBEsol", "starting_structure": "a calculated one from the Materials Project", "before_relaxation": {"space_group": "Pm-3m", "cell": {"a": 3.996}, "sites": [["Li", "1a", 0, 0, 0], ["Al", "3c", 0, 0.5, 0.5]]}}, "values": {"volume_Å3_per_atom": 16.01, "density_g_per_cm3": 2.28, "formation_energy_eV_per_atom": -0.089, "band_gap_eV": 0.0, "magnetic_order": "none"}, "notes_on_the_results": {"notes": ["Relaxed LiAl₃: space group Pm-3m, 4 atoms in the primitive cell, 16.01 Å³ per atom, 2.28 g/cm³", "Neighbours: Li has 12 Al at 2.83 Å [cuboctahedron]. Al has 4 Li at 2.83 Å and 8 Al at 2.83 Å [cuboctahedron].", "Formation energy: −0.089 eV per atom, from bcc Li (space group Im-3m) and fcc Al (space group Fm-3m).", "Magnetism: no moments survive from a start with parallel spins.", "Band gap (PBEsol): none, so it is a metal. The density of states at the Fermi level, averaged over about 0.1 eV, is 0.33 per eV per atom."]}, "run_times": {"this_calculation": ["PBEsol single point, 3 runs (4 atoms): from 3 s (128 k-points, spin-polarised) to 4 s (500 k-points, spin-polarised, light settings) on 4 vCPUs (AMD EPYC), summing to 10 s.", "PBEsol relaxation, 2 runs (4 atoms, 4 steps): 4 s (686 k-points) and 7 s (3,456 k-points) on 4 vCPUs (AMD EPYC).", "PBEsol single point with band energies (4 atoms, 686 k-points, bands at 140 k-points): 3 s on 4 vCPUs (AMD EPYC).", "Together these used 96 vCPU-seconds."]}}